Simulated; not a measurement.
{"title": "Electromigration: the electrons' wind on Al as it jumps into a vacancy of Cu2Al3", "method": "Plane-wave PAW DFT, at 570 eV with a Fermi–Dirac smearing of 0.1 eV and no spin–orbit coupling, in a cell of 135 sites at the cold lattice. r²SCAN relaxed this named jump's ends, from shaken starts, and its path, by a nudged elastic band of five images that also tried three routes to the side, and searched its start and top for lower electronic states. Other routes through the crystal weren't searched here. On a spline through that band, and with no further relaxation, 9 images (half of them by symmetry) gave self-consistent Hamiltonians on 4×4×4 k-points, which the program projected on s, p and d orbitals on 2×2×2. The highest energy is that of a parabola through the top three. The wind is from our own script, and not from that program. It sets each Hamiltonian into the infinite crystal, solves for the scattered waves at the Fermi level (broadened by 0.06 eV) to all orders, fills them as a current would with one relaxation time for all, and sums their work on the atom and its yielding neighbours. Between images it interpolates the Hamiltonians by a cubic, and takes more points of that wherever the force peaks. PBEsol, RPBE and LAK take the same path, scaled to each one's own volume of the crystal, and start from the same spin state. This is a jump in the bulk, whereas atoms in a thin line mostly move along its boundaries and faces. LAK's energies aren't given.", "our tests": "From cells of 64 sites to ones of 108 or 125, r²SCAN's K changed by 1 to 11% for the own atoms of Al, Cu and Mo, by 9 µΩ·cm (over half of a value near zero) for Rh's, and by 40% for Ni in NiAl. From about 100 sites to twice as many, it changed by 7% for that jump and by 4% for one of Al in CuAl2. Twice as many images changed it by 2% or less for Mn in Cu and Nb in Al3Nb, by 3 and 12 µΩ·cm (17% and nearly all, of values near zero) for Ir in IrAl and Rh in RhSi, and by 6 to 48% for Co in Cu, Rh, Ir, W and Co2Si, whose electronic state seems to switch on the way. A band of 11 images changed it by at most 5% in five crooked jumps, and twice the broadening raised Mo's by 11%. On unrelaxed jumps in PBEsol, a rough second route through the program's own linear response gave the force at the top within about 15% in Cu and Al and 35% in Mo. The single relaxation time is untested, and matters most where electrons and holes nearly cancel.", "lab check": "This method missed its lab check. Against 14 firmly measured effective charges times resistivities, nearly all in noble or simple metals, the main method had the wrong sign in 1 (sodium, whose cold cell distorted), and erred by a factor of 1.7 on average, with a wrong sign counted as tenfold. Against 14 less certain ones it had the wrong sign in 4, and the factor was 3.3. In transition metals its sign was wrong in 3 of 4. Most measurements include the direct force, and laboratories differ severalfold. We found none for Ru, Mo, Rh, Ir, W or a compound.", "host": {"formula": "Cu2Al3", "structure": "D513", "space group": "P-3m1 (164)", "a, b and c in r²SCAN, Å": [4.102, 4.102, 4.992]}, "jump": {"sites": "from the Al site 2d to another", "length, Å": 2.8, "in units of a, b and c": [0.33, 0.67, 0.3], "its path, in r²SCAN": "With its copies this jump leads only within layers. By itself it then carries matter only that way, so K along the jump needn't be that of the drift."}, "result": {"about": "K is the current's work over the whole jump, divided by the jump's length, the charge e and the current density. It's negative where the atom is pushed along the electrons' flow, towards the anode, and K over the metal's resistivity is the wind's part of this jump's effective charge Z*. The field's direct force isn't in it. An element's measured Z* combines all the jumps that carry it through the crystal, and a solute's also has the flow of vacancies around it.", "the wind's coefficient K, in µΩ·cm, for a current along the jump": {"r²SCAN": -69, "PBEsol": -66, "RPBE": -74, "LAK": -74}, "K with the Fermi level 0.05 eV lower and higher, in r²SCAN": [-72, -66], "direction": "As calculated, with the current along the jump, the wind pushes it along the electrons' flow in each method, and their range is 11% of their mean.", "K for other currents, over the jump's length in their direction, in r²SCAN": {"along c": -31, "across c": -84}, "the size of its mean force at 10 MA/cm², in r²SCAN, eV/µm": 0.069, "the highest energy over the start, with no current, eV": {"r²SCAN": 0.55, "PBEsol": 0.43, "RPBE": 0.42}, "rates": {"about": "The common logarithm of (kT/h) exp(−E/kT), per second, for this jump once the vacancy is there, with the highest energy as E. The prefactor is assumed, so it may be a power of ten or two off. In our tests, larger cells changed such barriers by up to 7%, or by up to about 2.5 powers of ten at 105 °C.", "105 °C": {"r²SCAN": 5.6, "PBEsol": 7.2, "RPBE": 7.3}, "400 °C": {"r²SCAN": 9.0, "PBEsol": 9.9, "RPBE": 10.0}}}, "along the path, in r²SCAN": {"the atom's progress along the jump at each image, Å": [0.17, 0.45, 0.75, 1.07, 1.4, 1.73, 2.05, 2.35, 2.63], "energy at each image, eV": [0.0, 0.09, 0.3, 0.48, 0.55, 0.48, 0.3, 0.09, 0.0], "K in each stretch between images, µΩ·cm": [-49, -64, -92, -104, -104, -92, -64, -49], "its nearest atoms in r²SCAN, Å": {"at the start": ["1 Cu at 2.45", "1 Cu at 2.48", "1 Cu at 2.60", "2 Cu at 2.65", "2 Al at 2.81", "2 Al at 2.90"], "at the top": ["2 Cu at 2.32"]}, "the whole defect's resistivity, µΩ·cm per at.%": {"by our script, with Ziman's formula, along the jump": {"at the start": 13.2, "at the middle image": 14.0}, "at the start, as a mean over directions": {"by that formula": 13.3, "by the program's own solver, in r²SCAN": 12.0}}}, "series": ["The electrons' wind on the host atoms in conductors for wiring"], "structures, in r²SCAN": {"crystal": {"primitive vectors, Å": [[4.1021, 0.0, 0.0], [-2.051, 3.5525, 0.0], [0.0, 0.0, 4.9923]], "atoms, Å": ["Al 0 0 0", "Al 0 2.3683 1.7487", "Al 2.051 1.1842 3.2436", "Cu 0 2.3683 4.1957", "Cu 2.051 1.1842 0.7966"], "supercell, in primitive vectors": [[0, 3, 0], [-3, -3, 0], [1, -1, 3]]}, "the jump's two sites, Å": [[0.0, 2.3683, 1.7487], [0.0, 4.7367, 3.2436]], "the atom and its nearest at the start, from its first site": ["Al 0.001 0.163 0.066", "Cu 0 -0.043 2.504", "Cu 0.003 2.368 -1.058", "Cu 0.001 -0.004 -2.534", "Cu -2.045 -1.18 -0.953", "Cu 2.047 -1.18 -0.953", "Al 2.023 -1.166 1.491", "Al -2.026 -1.168 1.492", "Al -2.044 1.188 -1.712", "Al 2.047 1.188 -1.713", "Al 0.001 -2.355 -1.707", "Al -1.905 3.472 0.067", "Al 1.914 3.475 0.064", "Al 2.017 1.204 3.149", "Al -2.018 1.204 3.147", "Al -0.001 -2.384 3.268", "Al -4.1 0 0.006", "Al 4.102 0 0.006", "Al 0 2.37 -3.524", "Al -2.056 -3.549 0.005", "Al 2.059 -3.549 0.006"], "the atom and its nearest at the top, from its first site": ["Al -0.441 1.183 0.747", "Cu 0.007 -0.092 2.627", "Cu 0.01 2.46 -1.132", "Al -1.984 3.527 0.013", "Al -1.988 -1.159 1.484", "Al -2.04 1.18 3.203", "Al -2.039 1.189 -1.71", "Cu -2.059 -1.16 -0.959", "Cu -2.063 3.53 2.454", "Al 1.925 -1.134 1.439", "Al 1.93 3.504 0.054", "Al 2.014 1.163 -1.641", "Al 2.012 1.205 3.138", "Cu -0.001 0.002 -2.474", "Cu -0.002 2.367 3.971", "Cu 2.081 3.582 2.498", "Cu 2.085 -1.214 -1.003", "Al -4.093 0.001 0.01", "Al -4.098 2.369 1.485", "Cu -4.112 2.372 -0.96", "Cu -4.113 -0.003 2.455"]}, "run_times": ["r²SCAN relaxation of the perfect crystal (5 atoms): 18 s on 8 vCPUs (AMD EPYC).", "r²SCAN relaxations and nudged elastic band in the DFT code (134 atoms): 5,141 s on 16 vCPUs (Intel Xeon 6975P-C).", "r²SCAN single points along a jump, with their models in local orbitals, in the DFT code (134 atoms): 1,626 s on 32 vCPUs (AMD EPYC).", "PBEsol stresses of the perfect crystal, for its volume, in the DFT code (5 atoms): 31 s on 8 vCPUs (AMD EPYC).", "PBEsol single points along a jump, with their models in local orbitals, in the DFT code (134 atoms): 1,319 s on 32 vCPUs (AMD EPYC).", "RPBE stresses of the perfect crystal, for its volume, in the DFT code (5 atoms): 31 s on 8 vCPUs (AMD EPYC).", "RPBE single points along a jump, with their models in local orbitals, in the DFT code (134 atoms): 4,308 s on 32 vCPUs (Intel Xeon).", "LAK stresses of the perfect crystal, for its volume, in the DFT code (5 atoms): 39 s on 8 vCPUs (AMD EPYC).", "LAK single points along a jump, with their models in local orbitals, in the DFT code (134 atoms): 1,592 s on 32 vCPUs (AMD EPYC).", "r²SCAN residual resistivity in the DFT code (134 atoms): 646 s on 16 vCPUs (AMD EPYC 9755)."]}